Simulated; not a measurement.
{"title": "Br* + H* → HBr(g), at two neighbouring rebonded atoms at a step's foot (Ge–Br and Ge–H) on Si(001)-2×1 with rebonded SB steps", "sort": "recombinative desorption", "process": "epitaxy on Si from the vapour, or its doping, pretreatment or contamination", "equation": "Br* + H* → HBr(g)", "surface": "Si(001)-2×1 with rebonded SB steps: a strip of the top layer, three dimers long, that repeats every eight surface spacings. The steps cross its dimer rows, and the lower terrace's first atoms are bonded to their edges. It is clean but for the reacting site. The site is two neighbouring rebonded atoms at a step's foot (Ge and Ge), of which the first bears Br and the second H. In the equation, * marks a group on the surface.", "series": [{"series": "recombinative desorption, as the face changes (reaction: Br* + H* → HBr(g); crystal: Si; cover of the other sites: none; site's atoms: Ge and Ge)", "what_changes": "the face", "here": "(001)-2×1 with rebonded SB steps, at two neighbouring rebonded atoms at a step's foot (Ge–Br and Ge–H)"}, {"series": "recombinative desorption, as the reaction changes (crystal: Si; face: (001)-2×1 with rebonded SB steps; cover of the other sites: none; site: two neighbouring rebonded atoms at a step's foot; site's atoms: Ge and Ge)", "what_changes": "the reaction", "here": "Br* + H* → HBr(g), at two neighbouring rebonded atoms at a step's foot (Ge–Br and Ge–H)"}, {"series": "recombinative desorption, as the site's atoms change (reaction: Br* + H* → HBr(g); crystal: Si; face: (001)-2×1 with rebonded SB steps; cover of the other sites: none; site: two neighbouring rebonded atoms at a step's foot)", "what_changes": "the site's atoms", "here": "at two neighbouring rebonded atoms at a step's foot (Ge–Br and Ge–H)"}, {"series": "recombinative desorption, as the cover of the other sites changes (reaction: Br* + H* → HBr(g); crystal: Si; face: (001)-2×1 with rebonded SB steps; at two neighbouring rebonded atoms at a step's foot (Ge–Br and Ge–H))", "what_changes": "the cover of the other sites", "here": "none"}, {"series": "recombinative desorption, as the site changes (reaction: Br* + H* → HBr(g); crystal: Si; face: (001)-2×1 with rebonded SB steps; cover of the other sites: none; site's atoms: Ge and Ge)", "what_changes": "the site", "here": "at two neighbouring rebonded atoms at a step's foot (Ge–Br and Ge–H)"}], "method": {"slab": "The slab has 7 atomic layers, and was built at the bulk's r²SCAN+rVV10 lattice constants. Its lowest two layers are held, as is the underside's ending of H. The top's reconstruction and cover were chosen, and weren't tested against others. For this record DFT relaxed all but the 128 held atoms of the slab's 270 (Ge₂Si₂₀₂H₆₅Br), in a periodic cell of 15.37 by 30.75 Å at 90° (4.73 nm²) that is 22.5 Å high.", "dft": "Plane-wave PAW DFT in our DFT code, with a cutoff of 510 eV (around which the plane waves fade out), the single k-point (0.25, 0.25), Gaussian smearing of 0.02 eV and a dipole correction. Each gas is one molecule in a box, at the same cutoff. Structures were converged on r²SCAN+rVV10's own forces, to 0.03 eV/Å unless a doubt says otherwise, by our optimiser, in which a learned potential only chooses the next point. Each energy is then a single point with a search for lower electronic states, magnetic ones included. The values in HSE06-D3(BJ), rev-vdW-DF2 and RPBE are such single points on r²SCAN+rVV10's structures, and not those methods' own minima or saddles. RPBE has no dispersion term, so can put a state that dispersion binds, as it does a large adsorbed molecule, far too high.", "search": "Paths were searched with the potential PET-MAD (PET-MAD-S 1.6, learned from r²SCAN without spin), with D3(BJ) added. From 1 choice of reacting atoms it relaxed 80 poses with the bonds half made, tried to climb from 1 of them to saddles, and drove the bonds from 10 other starts, and found 10 paths, repeats included. One of the lowest paths was then tried in DFT. A lower path, or another reaction altogether, may exist.", "zero_point_terms": "They are harmonic, from the vibrations of 9 atoms at and around the reacting bonds, with all the others held. Each is for r²SCAN+rVV10's own states, and needn't suit a method whose value is between others.", "warnings": "The optimiser's points go through the program's interface for dynamics, which can warn of a trajectory's energy whenever the search jumps to an unrelated structure. A real change of electronic state at a given structure shows against its single point, and is then listed as a doubt."}, "known_errors": ["This sort of step missed our check against measurements. Against 6 measured barriers to the desorption of H₂ from Si, Ge and diamond, and of HCl and HBr from Ge, with zero-point terms added and the lowest of our mechanisms for each, r²SCAN+rVV10 was off by 0.33 eV on average (15% of their mean size), and too high in 4. On the same structures the error was 0.34 eV (15%) in HSE06-D3(BJ), 0.43 eV (19%) in rev-vdW-DF2, 0.49 eV (21%) in RPBE. Of 8 differences over 0.3 eV between those cases, r²SCAN+rVV10 had the right sign in 8, and was off by 0.63 eV (39%) on average. Most of the references rest on desorption peaks with an assumed prefactor, and are uncertain by about 15%. The largest misses, on diamond, are each for one mechanism. ", "In 94 random steps of this kind, a second search with two to four times the tries found a path more than 0.1 eV lower, or one with no barrier, in 6, where barriers averaged 1.0 eV. Six slower ones hadn't ended, and neither search can find a mechanism that wasn't among its routes.", "On our structures, mostly of non-metals, VASP's single points repeated 133 of r²SCAN+rVV10's barriers to 0.008 eV on average (1% of their mean size), and 159 reaction energies to 0.012 eV (1%). A finer k-mesh moved such values by under 0.01 eV on average (under 1%), and by 0.17 eV at most.", "Energies are electronic ones, extrapolated to no smearing, with no zero-point, thermal or entropy terms and no spin–orbit coupling. They hold for this slab and coverage, and the slab's size wasn't varied for this case."], "doubts": ["Some of these results are doubtful; see the notes after them."], "reacting_bonds": {"site_and_mechanism": "the two groups join and leave", "bonds_to_form": ["Br270–H269"], "bonds_to_break": ["Ge24–H269"], "bonds_free_to_break_or_stay": ["Ge23–Br270"]}, "outcome": "No saddle was found. The atoms were dragged into the product's bonding, and fell out of it when they were let go. So as far as it was followed, the step needs only the rise to the products apart. The rest of the way to the gas wasn't calculated.", "values": [{"quantity": "rise with no saddle", "definition": "The energy of the products apart less that of the surface before the step. r²SCAN+rVV10 found no saddle on the way. The other methods didn't test for one.", "eV": {"r²SCAN+rVV10": 2.31, "HSE06-D3(BJ)": 2.31, "rev-vdW-DF2": 1.97, "RPBE": 1.63}, "agreement": "The slab's 3 methods with dispersion span 0.34 eV, or 15% of r²SCAN+rVV10's value.", "zero_point_term_to_add_eV": {"r²SCAN+rVV10": -0.08}}, {"quantity": "reaction energy", "definition": "The energy of the products apart less that of the surface before the step. It's negative where the step releases energy. The surface after is the lowest of 3 relaxed forms.", "eV": {"r²SCAN+rVV10": 2.31, "HSE06-D3(BJ)": 2.31, "rev-vdW-DF2": 1.97, "RPBE": 1.63}, "agreement": "The slab's 3 methods with dispersion agree on the sign, and span 0.34 eV, or 15% of r²SCAN+rVV10's value. RPBE, without dispersion, has the same sign as r²SCAN+rVV10.", "zero_point_term_to_add_eV": {"r²SCAN+rVV10": -0.08}}], "notes": ["HSE06-D3(BJ)'s values are less sure, since the program warned of the surface before the step and the surface after the step (dispersion reference change)."], "states": {"about": "All of these are r²SCAN+rVV10's, unless a key names another method. An atom's number is its place in the cell, and a bonded neighbour is any atom within about 1.3 times the sum of the covalent radii, which at a saddle can be a mere contact. Energies count from the surface before the step, with any arriving gas far away. Stiff vibrations are the harmonic ones above 1300 cm⁻¹, of the atoms around the reacting bonds alone. Bader's charges are left out where their basins were doubtful, and on a slab with covalent bonds between like atoms, where their signs can mislead. Löwdin's are on another scale, and are too positive by the electrons that their orbitals miss, as their mean shows. Atoms' moments are Hirshfeld's. A slab's gap and edges are those of the whole thin slab at its k-points, surface states and underside included, so they aren't the material's own. Those points omit Γ, so they can overstate even the slab's gap, and serve only to compare states. Where a molecule has no bound empty level, its LUMO is a state of its box. The dipole is the whole cell's, and is positive where its positive end is on top.", "in_order": [{"state": "the surface before the step", "is": "a minimum", "energy_eV": 0.0, "lengths_Å": {"Br270–H269": 3.86, "Ge24–H269": 1.53, "Ge23–Br270": 2.34}, "stiff_vibrations_per_cm": [2077], "bonded_neighbours_Å": {"Ge23": "Br270 2.34, Si55 2.41, Si54 2.44, Si27 2.55", "Ge24": "H269 1.53, Si55 2.43, Si56 2.44, Si28 2.54", "H269": "Ge24 1.53", "Br270": "Ge23 2.34"}, "loewdin_charges_e": {"Ge23": 0.2, "Ge24": 0.07, "H269": 0.0, "Br270": -0.22, "mean of all atoms": 0.04}, "moments_muB": {"cell": 0.0, "Si8": -0.15, "Si21": -0.14, "Si7": 0.12}, "gap_eV": {"r²SCAN+rVV10": 0.39, "HSE06-D3(BJ)": 0.68}, "band_edges_from_the_vacuum_eV": {"r²SCAN+rVV10": {"highest_filled": -5.1, "lowest_empty": -4.71}, "HSE06-D3(BJ)": {"highest_filled": -5.21, "lowest_empty": -4.53}}, "dipole_e_Å": -0.49}, {"state": "the path's start", "is": "a minimum", "energy_eV": 0.0, "lengths_Å": {"Br270–H269": 3.86, "Ge24–H269": 1.53, "Ge23–Br270": 2.34}}, {"state": "the path's end", "is": "no minimum, but the point to which the atoms were dragged", "energy_eV": 2.11, "lengths_Å": {"Br270–H269": 1.42, "Ge24–H269": 3.41, "Ge23–Br270": 4.1}}, {"state": "the surface after the step", "is": "a minimum", "bonded_neighbours_Å": {"Ge23": "Si55 2.40, Si54 2.41, Si27 2.56", "Ge24": "Si55 2.48, Si56 2.50, Si28 2.63"}, "loewdin_charges_e": {"Ge23": 0.14, "Ge24": -0.11, "mean of all atoms": 0.04}, "moments_muB": {"cell": 0.0, "Si8": -0.28, "Si7": 0.23}, "gap_eV": {"r²SCAN+rVV10": 0.38, "HSE06-D3(BJ)": 0.64}, "band_edges_from_the_vacuum_eV": {"r²SCAN+rVV10": {"highest_filled": -5.05, "lowest_empty": -4.66}, "HSE06-D3(BJ)": {"highest_filled": -5.14, "lowest_empty": -4.5}}, "dipole_e_Å": -0.35}, {"state": "the leaving gas", "is": "a molecule of HBr", "lengths_Å": {"Br270–H269": 1.42}, "stiff_vibrations_per_cm": [2638], "bonded_neighbours_Å": {"H269": "Br270 1.42", "Br270": "H269 1.42"}, "loewdin_charges_e": {"H269": 0.22, "Br270": -0.14, "mean of all atoms": 0.04}, "homo_lumo_gap_eV": {"r²SCAN+rVV10": 6.8, "HSE06-D3(BJ)": 7.31}}]}, "structures": {"about": "Positions in Å of the reacting groups and the atoms that hold them, with the vacuum along +z. The slab is periodic in its plane, so two bonded atoms may be printed a cell apart. The minima and saddles are r²SCAN+rVV10's.", "the path's start": "Ge23 7.68 10.47 13.67; Ge24 11.53 10.61 13.78; Si27 7.72 13.02 13.61; Si28 11.46 13.14 13.59; Si54 5.64 9.82 12.52; Si55 9.66 9.78 12.48; Si56 13.45 9.82 12.51; H269 11.53 10.05 15.21; Br270 7.75 9.63 15.86", "the surface after the step": "Ge23 7.68 10.68 13.41; Ge24 11.51 10.43 14.12; Si27 7.74 13.23 13.58; Si28 11.49 13.02 13.65; Si54 5.61 9.80 12.54; Si55 9.72 9.78 12.52; Si56 13.36 9.80 12.55"}, "notes_on_the_results": {"doubts": ["Each slab's structure was made without spin, and wasn't made again where a single point found a lower state, to keep the steps buckled. ", "The single point of the surface after the step has a force of 0.26 eV/Å, where the run that made its structure had 0.03. That run had no spin, and the single point has moments."]}, "run_times": ["relaxations with the learned potential PET-MAD and D3(BJ) (270 atoms): 114 s on 8 vCPUs (Intel Xeon).", "r²SCAN+rVV10 relaxation in our DFT code, with the learned potential PET-MAD choosing the steps, 7 runs (268 to 270 atoms): 182 to 566 s each on 16 vCPUs (AMD EPYC, Intel Xeon).", "a run of our DFT code that needed more memory, 11 runs (268 to 270 atoms): 277 to 1,493 s each on 16 vCPUs (AMD EPYC, Intel Xeon).", "r²SCAN+rVV10 single point in our DFT code, with a search for lower electronic states, 9 runs (268 to 270 atoms): 1,248 to 4,580 s each on 32 vCPUs (AMD EPYC 9755, Intel Xeon).", "search for the step's paths with the learned potential PET-MAD and D3(BJ) (270 atoms): 1,607 s on 16 vCPUs (AMD EPYC).", "r²SCAN+rVV10 search for saddles and their ends in our DFT code, with the learned potential PET-MAD choosing the steps (270 atoms): 3,186 s on 16 vCPUs (AMD EPYC).", "r²SCAN+rVV10 relaxation of a molecule in our DFT code, with the learned potential PET-MAD choosing the steps (2 atoms): 14 s on 8 vCPUs (AMD EPYC).", "r²SCAN+rVV10 single point of a molecule in our DFT code, with a search for lower electronic states (2 atoms): 15 s on 8 vCPUs (AMD EPYC).", "rev-vdW-DF2 single point of a molecule in our DFT code, with a search for lower electronic states (2 atoms): 17 s on 8 vCPUs (Intel Xeon).", "RPBE single point of a molecule in our DFT code, with a search for lower electronic states (2 atoms): 9 s on 8 vCPUs (Intel Xeon).", "HSE06-D3(BJ) single point of a molecule in our DFT code, with a search for lower electronic states (2 atoms): 18 s on 8 vCPUs (Intel Xeon).", "rev-vdW-DF2 single point in our DFT code, with a search for lower electronic states, 2 runs (268 to 270 atoms): 528 to 643 s each on 32 vCPUs (AMD EPYC 9755, Intel Xeon).", "RPBE single point in our DFT code, with a search for lower electronic states, 2 runs (268 to 270 atoms): 543 to 976 s each on 16 vCPUs (AMD EPYC, Intel Xeon).", "HSE06-D3(BJ) single point in our DFT code, with a search for lower electronic states, 2 runs (268 to 270 atoms): 102 to 105 s each on one H100.", "r²SCAN+rVV10 force constants by finite differences in our DFT code, 2 runs (268 to 270 atoms): 1,288 to 1,923 s each on 16 vCPUs (AMD EPYC).", "r²SCAN+rVV10 force constants by finite differences in our DFT code (2 atoms): 34 s on 8 vCPUs (Intel Xeon)."]}